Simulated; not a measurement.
{"formula": "BaEuHgTe3", "space_group": "Cmcm", "property": "orbital make-up of the electronic states", "method": {"name": "r²SCAN+rVV10, with Löwdin's projections of the states", "program": "our DFT code", "known_error": "In our tests on 61 crystals, our DFT code and VASP agreed within 0.05 eV on a centre and 1 point on a share nine times in ten, but another choice of orbitals often changes a share by 10 to 60% of itself, and typically moves a centre by 0.1 eV, or by 0.3 for an early metal's d and 0.7 for a metal's p."}, "notes": ["Our DFT code projects the states on free atoms' orbitals, made orthogonal by Löwdin's method, and our own script averages over energy, so counts and shares are approximate.", "A shell's centre is the mean energy of the middle 80% of its filled states, over all its element's atoms, and its marks are the means around their 10% and 90% points. Its count includes its share of the bonds, so a formally empty shell has one too.", "Energies are from the Fermi level, and states are counted down to −12 eV, or −17 for Ba 5p, Eu 5d, Hg 5d, Te 5s and Te 5p. A shell may have gaps between its marks, so its centre is a mean and needn't be a level. Weight in a distant band can pull a mark far out, and the centre too.", "Densities of states are of both spins, and are converged to about 5%, except beside narrow peaks and in dips. Those at the Fermi level are averaged over about 0.1 eV, so beside a steep edge they take in its tail.", "The rest of the states lies in shells that aren't named, such as most elements' outer s, or in no orbital, as between the atoms. Most metals' empty p shells aren't projected on, so their neighbours' counts and shares take in part of that weight.", "The empty d shell of Ba is projected on for the shares, and not for the counts.", "The d shells of Ba and Eu are wide enough to take in part of the neighbours' states, so their weight in the filled states and at the Fermi level can be too high.", "These states are calculated without spin–orbit coupling, which would split Ba 5p, Eu 4f, Hg 5d and Te 5p.", "The remaining notes are on the crystal's structure and ground state.", "r²SCAN can make the volume of a compound of divalent Eu 5% too small."], "caution": "Some of these results are doubtful; see the notes after them.", "values": {"filled_shells": {"Ba 5p": {"electrons_per_atom": 6.0, "centre_eV": -14.57, "lower_mark_eV": -14.7, "upper_mark_eV": -14.1}, "Eu 5d": {"electrons_per_atom": 1.5, "centre_eV": null, "lower_mark_eV": null, "upper_mark_eV": -2.2}, "Eu 4f": {"electrons_per_atom": 6.9, "centre_eV": -0.19, "lower_mark_eV": -0.2, "upper_mark_eV": -0.1}, "Hg 5d": {"electrons_per_atom": 9.9, "centre_eV": -8.27, "lower_mark_eV": -8.5, "upper_mark_eV": -7.9}, "Te 5s": {"electrons_per_atom": 1.8, "centre_eV": -11.75, "lower_mark_eV": -12.3, "upper_mark_eV": -9.5}, "Te 5p": {"electrons_per_atom": 4.9, "centre_eV": -3.0, "lower_mark_eV": -5.0, "upper_mark_eV": -2.0}}, "states_at_the_fermi_level_per_eV_per_atom": 0.13, "mean_states_per_eV_per_atom_in_ranges_from_the_fermi_level": {"−1.5 to 0 eV": 0.78, "−0.3 to 0 eV": 3.89, "0 to 0.3 eV": 0.091, "0 to 1.5 eV": 0.31}, "shares_at_the_fermi_level_percent": {"Eu 4f": 92, "Te 5p": 4, "Ba 5d": 1, "Eu 5d": 1, "the rest": 2}, "states_at_the_fermi_level_per_eV_per_atom_of_its_element": {"Ba 5d": 0.008, "Eu 5d": 0.004, "Eu 4f": 0.74, "Hg 5d": 0.0, "Te 5s": 0.001, "Te 5p": 0.01}}, "structure": {"cell": {"a": 4.627, "b": 15.202, "c": 11.932}, "sites": [["Ba", "4c", 0, 0.2445, 0.25], ["Eu", "4a", 0, 0, 0], ["Hg", "4c", 0, 0.5331, 0.25], ["Te", "4c", 0, 0.9167, 0.25], ["Te", "8f", 0, 0.3542, 0.5619]], "relaxed_in": "r²SCAN+rVV10", "starting_structure": "a calculated one from the Open Quantum Materials Database"}, "ground_state": {"method": "r²SCAN+rVV10", "program": "our DFT code", "energy_above_hull_meV_per_atom": 10, "magnetic_order": "antiferromagnetic", "kind_of_order_is_decided_in_this_method": false}, "notes_on_the_results": {"notes": ["Part of Eu 5d lies far down, among the s bands, which pull its lower mark down to −11.8 eV, and can pull its centre too, which comes out at −4.58 eV, so neither is given as a value.", "Averaged over about 0.1 eV, the curve that gives the ranges' means has 0.444 at its own Fermi level, so the figures at the Fermi level depend much on how the states are smeared and sampled.", "Within 1.5 eV of the Fermi level the density of states, per eV and atom and averaged over about 0.1 eV, is highest (5.70) at −0.20 eV. It stays above half of that from −0.28 to −0.08 eV. Unaveraged, it is under 0.002, as in a gap or a very light band, from about −1.38 to −0.28 eV.", "The remaining notes are on the crystal's structure and ground state.", "The magnetic order is undecided, since the lowest states are too close to rank with confidence.", "r²SCAN puts europium's filled 4f states too high, which often closes a gap. In that functional the crystal's electrons nearly fill whole bands, so the real one may well be a semiconductor.", "Spin–orbit coupling takes the ground state's density of states at the Fermi level from 0.13 to 0.40 per eV per atom.", "r²SCAN+rVV10 can choose the wrong magnetic order in a metal."]}, "run_times": {"this_property": ["Our DFT code, r²SCAN+rVV10 single point with density of states, 2 runs (24 atoms, 72 k-points, 420-point k-mesh for the density of states, spin-polarised): 9.3 to 9.6 min each on 16 vCPUs (Intel Xeon).", "Of these, the runs added for the analysis of the shells (methods run: r²SCAN+rVV10) used 2.5 vCPU-hours.", "Of these, the runs added for the analysis of the Fermi level (methods run: r²SCAN+rVV10) used 2.6 vCPU-hours.", "A calculation may also rest on runs that weren't added for it."]}}